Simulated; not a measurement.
{"formula": "V2MnB2", "space_group": "Immm", "property": "Bader charges", "method": {"name": "r²SCAN, with Bader's analysis of the density", "program": "our DFT code", "known_error": "In our tests on over 100 crystals, our DFT code's and VASP's mean charges of an element differed by 0.01 e in the median, and by about 0.3 e at most, in perchlorates, where our DFT code's match a calculation with all the electrons."}, "notes": ["A Bader charge is not an oxidation state: in a salt it's usually smaller, and in an alloy it also counts how the atoms share the space.", "Our own script averages the atoms' charges, and gives any maximum of the density on a bond between two like atoms of a non-metal or metalloid to those atoms.", "Electrons between the atoms, as in an electride, count as an atom's unless the density has a maximum there.", "The remaining notes are on the crystal's structure and ground state.", "r²SCAN can give a metal moments that are too large, or that the real one lacks, and can choose the wrong order."], "structure": {"cell": {"a": 3.086, "b": 4.574, "c": 6.766}, "sites": [["V", "4i", 0, 0, 0.2907], ["Mn", "2b", 0, 0.5, 0.5], ["B", "4g", 0, 0.3099, 0]], "relaxed_in": "r²SCAN", "starting_structure": "a guess, made by putting other elements into a known structure and scaling its cell"}, "values": {"mean_charges_e": {"V": 1.11, "Mn": 0.0, "B": -1.11}, "mean_basin_volumes_Å3": {"V": 9.1, "Mn": 10.8, "B": 9.4}}, "ground_state": {"method": "r²SCAN", "program": "our DFT code", "energy_above_hull_meV_per_atom": 118, "magnetic_order": "antiferromagnetic"}, "notes_on_the_results": {"notes": ["The remaining notes are on the crystal's structure and ground state.", "Another structure of this formula, one from Alexandria in space group P4/mbm, lies 71 meV per atom below the crystal."]}, "run_times": {"this_property": ["Our DFT code, r²SCAN single point with Bader charges (10 atoms, 936 k-points, spin-polarised): 32 s on 16 vCPUs (AMD EPYC)."]}}